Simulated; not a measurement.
{"formula": "ScMn2GeC", "space_group": "Cmcm", "property": "relaxed structure and formation energy", "method": {"name": "r²SCAN", "program": "dft", "known_error": "On magnetic metals in our tests, it missed measured formation enthalpies by 0.08 eV per atom and volumes by 2% on average. Its competing phases and elements may have used any of our builds. Put on one zero, their energies agreed within 0.13 meV per atom in nine of ten, but about one magnetic run in fifty ended in another state."}, "notes": ["A learned potential took the relaxation's first steps, and DFT finished it. No distortion of lower symmetry was looked for, except any that an order of spins or orbitals brings, so the crystal may be unstable against one.", "The hull is built from a list of measured and predicted phases of these elements, in the same method. Most of those were relaxed by a learned potential and then loosely by DFT, which in a few left the potential's cell as it was.", "In our tests the cohesive energies of 22 transition metals missed by 0.4 eV per atom on average, and a compound carries its elements' errors in proportion.", "The states at the Fermi level are averaged over about 0.1 eV.", "Our list of phases has no other structure of this formula, so none was compared.", "r²SCAN can give a metal moments that are too large, or that the real one lacks, and can choose the wrong order."], "values": {"formation_energy_eV_per_atom": -0.358, "energy_above_hull_meV_per_atom": 94, "cohesive_energy_eV_per_atom": 4.75, "band_gap_eV": 0.0, "states_at_fermi_level_per_eV_per_atom": 0.36, "unenhanced_sommerfeld_coefficient_mJ_per_K2_per_mol_of_atoms": 0.85, "density_g_per_cm3": 5.77, "volume_Å3_per_atom": 13.79, "magnetic_order": "antiferromagnetic", "kind_of_order_is_decided_in_this_method": true, "net_moment_μB_per_formula_unit": 0.0, "dimensions_of_bonding": 3, "is_polar": false, "nearest_neighbours_Å": {"Mn–C": 1.85, "Mn–Ge": 2.41, "Sc–C": 2.45}, "neighbours": {"Sc": "4 C at 2.45 Å, 8 Mn (4 at 3.04 and 4 at 3.10 Å), 3 Ge (2 at 3.11 and 1 at 3.23 Å) and 4 Sc (2 at 3.29 and 2 at 3.62 Å)", "Mn": "1 C at 1.85 Å, 3 Ge (1 at 2.41 and 2 at 2.45 Å), 3 Mn (1 at 2.86 and 2 at 2.87 Å) and 4 Sc (2 at 3.04 and 2 at 3.10 Å)", "Ge": "6 Mn (2 at 2.41 and 4 at 2.45 Å) and 2 Sc at 3.11 Å", "C": "2 Mn at 1.85 Å (180° apart) and 4 Sc at 2.45 Å [CMn₂Sc₄ octahedron, angles 85 to 95°]"}, "shortest_distances_of_other_pairs_Å": {"Ge–Ge": 3.29}, "lowest_mixture_of_other_formulas": [{"formula": "Sc2Mn2Ge2C", "space_group": "I4/mmm", "share_of_atoms": 0.7, "formation_energy_eV_per_atom": -0.613, "structure_is_from": "Alexandria"}, {"formula": "Mn2C", "space_group": "Pnnm", "share_of_atoms": 0.3, "formation_energy_eV_per_atom": -0.077, "structure_is_by_analogy": true}], "energy_above_that_mixture_meV_per_atom": 94}, "structure": {"cell": {"a": 3.294, "b": 11.737, "c": 7.133}, "sites": [["Sc", "4c", 0, 0.4746, 0.25], ["Mn", "8f", 0, 0.1548, 0.0494], ["Ge", "4c", 0, 0.75, 0.25], ["C", "4a", 0, 0, 0]], "relaxed_in": "r²SCAN", "before_relaxation": {"source": "a calculated one from the Alexandria database", "space_group": "Cmcm", "cell": {"a": 3.54, "b": 10.696, "c": 7.062}, "sites": [["Sc", "4c", 0, 0.4661, 0.25], ["Mn", "8f", 0, 0.1633, 0.0599], ["Ge", "4c", 0, 0.7454, 0.25], ["C", "4a", 0, 0, 0]]}}, "notes_on_the_results": {"notes": ["Through its 4 C, Sc shares edges with 4 Sc, and corners with 4 Sc (Sc–C–Sc 180°). That count leaves out Mn and Ge.", "The formation energy is relative to hcp Sc (ferromagnetic in r²SCAN, unlike the real metal; the moments lower that metal by about 40 meV per Sc atom), antiferromagnetic δ-Mn (lower in r²SCAN than its usual form), diamond Ge and graphite."]}, "run_times": {"relaxation_and_ground_state": ["The learned potential PET-OMat, first guess at the structure, which DFT may not use (10 atoms): 11 s on 4 vCPUs (AMD EPYC).", "r²SCAN single point, 22 runs: from 10 s (10 atoms, 240 k-points, light settings) to 37 s (10 atoms, 300 k-points, spin-polarised, light settings) on 4 vCPUs (AMD EPYC), summing to 7.0 min.", "r²SCAN single point, 25 runs (spin-polarised): from 7 s (10 atoms, 240 k-points, light settings) to 37 s (40 atoms, 72 k-points, light settings) on 16 vCPUs (AMD EPYC), summing to 7.2 min.", "r²SCAN relaxation, 11 runs (spin-polarised): from 13 s (10 atoms, 288 k-points, 2 steps) to 58 s (20 atoms, 225 k-points, 6 steps) on 16 vCPUs (AMD EPYC), summing to 5.4 min.", "r²SCAN single point with band energies (20 atoms, 300 k-points, bands at 170 k-points, spin-polarised): 52 s on 16 vCPUs (AMD EPYC).", "Together these used 4.1 vCPU-hours."]}}